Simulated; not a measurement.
{"formula": "Y3.833In2.167WO12", "space_group": "R-3", "property": "random alloy", "of": {"alloy": "(Y1-xInx)6WO12", "x": 0.361}, "method": {"name": "r²SCAN on a special quasirandom cell of 114 atoms, at 0 K and without the entropy of mixing; the gap is HSE06's without spin–orbit coupling, self-consistent on one k-point, plus what a dense mesh adds in the end members, and with degenerate band edges averaged", "program": "The DFT code, and icet 4.0 for the arrangement"}, "notes": ["Coordinates of k are in the reciprocal axes of the conventional cell."], "caution": "Some of these results are doubtful; see the notes after them.", "structure": {"cell": {"a": 9.708, "c": 9.185}, "sites": [[{"Y": 0.639, "In": 0.361}, "18f", 0.0393, 0.2521, 0.6454], ["W", "3a", 0, 0, 0], ["O", "18f", 0.0265, 0.2224, 0.3982], ["O", "18f", 0.0326, 0.1804, 0.8852]], "relaxed_in": "r²SCAN", "starting_structure": "one between the relaxed Y6WO12 and In6WO12, both begun in the structure of Y6WO12, which is a measured one from the Crystallography Open Database"}, "values": {"band_gap_eV": 4.52, "band_gap_with_spin_orbit_eV": 4.45, "gap_type": null, "bowing_at_this_x_eV": null, "end_members_gaps_in_this_structure_eV": {"Y6WO12": 4.56, "In6WO12": 3.7}, "mixing_energy_meV_per_atom": 11.4, "interaction_parameter_eV_per_shared_site": 0.156, "formation_energy_eV_per_atom": -3.007, "density_g_per_cm3": 6.42, "volume_Å3_per_atom": 13.15, "volume_above_vegards_law_percent": 0.7}, "ground_state": {"method": "r²SCAN", "program": "dft", "energy_above_hull_meV_per_atom": 35}, "notes_on_the_results": {"notes": ["The gap lies 0.3 eV above the line between the end members', and may be too wide by about as much, since so small a cell lacks the larger clusters that would narrow it.", "The valence top has only 28% of its weight at zone-boundary point k = (0.5, 0.5, 0), unlike an end member's, so the gap counts as neither direct nor indirect. It may be narrower in a larger cell.", "The gap with spin–orbit coupling is HSE06's, less the 0.07 eV that the coupling takes from r²SCAN's gap in this cell.", "The bowing has no value, since a band edge is unlike the end members'. Taken as they stand, the gaps would give 0.36 eV.", "That figure is of the gap from zone-boundary point k = (0.5, 0.5, 0) to near k = (0.02, 0.92, 0.04), which is 4.63 eV in Y6WO12 and 4.55 in In6WO12.", "Among measured and predicted phases the hull is of Y6WO12 (R-3), In2O3 (Ia-3) and Y2WO6 (P2/c), and lies 24 meV per atom below the end members in this structure, from which the mixing energy is taken.", "The structure is the supercell's average, in Y6WO12's symmetry, and the atoms lie up to 0.32 Å from its sites. A learned potential took the relaxation's first steps, and DFT finished it.", "The formation energy is relative to hcp Y (ferromagnetic in r²SCAN, unlike the real metal; the moments lower that metal by about 40 meV per Y atom), tetragonal In, bcc W and O₂ molecules."], "on_the_method": {"known_error": "In our tests on 35 oxides of early transition metals to which it gave over 4 eV, HSE06's gap was always wider than the measured one, mostly an edge of absorption, by 1.0 eV on average."}}, "run_times": {"this_property": ["r²SCAN single point (19 atoms, 54 k-points, spin-polarised): 3 s on one H100 GPU.", "r²SCAN single point, 2 runs (19 atoms): 7 s (3×3×3 k-mesh) and 14 s (160 k-points) on 4 vCPUs.", "r²SCAN relaxation (19 atoms, 54 k-points, 5 steps): 10 s on 16 vCPUs (AMD EPYC).", "r²SCAN single point with band energies, 2 runs (19 atoms, 54 k-points): 7 s (bands at 63 k-points) and 8 s (bands at 53 k-points) on 16 vCPUs (AMD EPYC).", "r²SCAN single point with band energies (19 atoms, 54 k-points, bands at 15 k-points): 10 s on 4 vCPUs (AMD EPYC).", "r²SCAN+SOC single point with band energies (19 atoms, 3×3×3 k-mesh, bands at 12 k-points): 10 s on 16 vCPUs (AMD EPYC).", "The learned potential PET-MAD, first guess at the structure, which DFT may not use (19 atoms): 14 s on 4 vCPUs (Intel Xeon).", "r²SCAN single point, 5 runs (19 atoms): from 11 s (48 k-points) to 18 s (54 k-points, spin-polarised) on 4 vCPUs, summing to 70 s.", "r²SCAN relaxation, 2 runs: 7 s (19 atoms, 54 k-points, 4 steps) and 96 s (114 atoms, 2×2×2 k-mesh, 7 steps) on 16 vCPUs (AMD EPYC).", "r²SCAN relaxation, 2 runs (19 atoms): 9 s (28 k-points, 2 steps) and 19 s (54 k-points, 8 steps) on 4 vCPUs (AMD EPYC).", "r²SCAN single point with band energies, 2 runs: 9 s (19 atoms, 54 k-points, bands at 62 k-points) and 59 s (114 atoms, 1 k-point, bands at 13 k-points) on 16 vCPUs (AMD EPYC).", "r²SCAN single point with band energies, 3 runs (19 atoms, bands at 6 k-points): from 6 s (6 k-points) to 8 s (54 k-points) on 4 vCPUs (AMD EPYC), summing to 21 s.", "The learned potential PET-MAD, relaxations of the shaken end members, with the choice of their supercell (114 atoms): 49 s on 4 vCPUs (Intel Xeon).", "HSE06 single point with band energies, 4 runs (19 atoms, bands at 6 k-points): from 19 s (3×3×3 k-mesh) to 40 s (6 k-points) on 16 vCPUs (AMD EPYC), summing to 2.1 min.", "icet and the learned potential PET-MAD, search for a special quasirandom structure, and its relaxation to start DFT from (114 atoms): 2.6 min on 4 vCPUs (AMD EPYC).", "r²SCAN+SOC single point with band energies, 2 runs: 8 s (19 atoms, 6 k-points, bands at 6 k-points) and 89 s (114 atoms, 1 k-point, bands at 2 k-points) on 16 vCPUs (AMD EPYC).", "r²SCAN+SOC single point with band energies (19 atoms, 6 k-points, bands at 6 k-points): 19 s on 4 vCPUs (AMD EPYC).", "HSE06 single point with unfolded bands (114 atoms, 1 k-point, bands at 6 k-points): 41 min on 16 vCPUs (AMD EPYC).", "Together these used 13 vCPU-hours and 3 s of an H100.", "Of these, the runs added for a random alloy's supercell (methods run: r²SCAN, a learned potential, HSE06, r²SCAN+SOC) used 13 vCPU-hours and 3 s of an H100.", "A calculation may also rest on runs that weren't added for it.", "Its runs, timed or not, include those on its pure end members."]}}